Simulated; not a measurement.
{"formula": "CaAl6(SO4)4(OH)12", "space_group": "R-3m", "property": "dielectric response", "method": {"name": "r²SCAN perturbation theory for the field, and r²SCAN+rVV10 finite displacements for the vibrations, at 0 K", "program": "dft"}, "notes": ["But for a few atoms, the crystal's cell is nearly 2 copies of a smaller one. The smaller cell's bands and phonon branches are folded into this one's zone, so a gap may be direct, or a state or mode lie at Γ, only by that folding.", "Harmonic stretches of bonds to H lie several per cent above the real ones.", "Any group that turns in the real crystal, and would add to the static permittivity, is held here in one orientation.", "The indices and the reflectance, at normal incidence, hold well below the gap and above the vibrations, and the polarisability is by Clausius and Mossotti's relation. A single permittivity is a mean over directions, and the single index and the reflectance follow from the mean electronic permittivity. The principal indices are listed lowest first, and the birefringence is their spread.", "Tensors have x along a and y in the plane of a and b, and a Born tensor is that of the atom at its site's listed position, with a row for each direction of the field. An element's sites are numbered in the structure's order.", "The listed frequencies are harmonic, at Γ and transverse, with each degenerate set given once. Stability away from Γ wasn't calculated.", "The remaining notes are on the crystal's structure and ground state.", "The gap in r²SCAN+rVV10 is typically 20 to 30% too narrow, by our tests."], "structure": {"cell": {"a": 6.962, "c": 32.873}, "sites": [["Ca", "3a", 0, 0, 0], ["Al", "18h", 0.1653, 0.8347, 0.5842], ["H", "18h", 0.1339, 0.8661, 0.7239], ["H", "18h", 0.1445, 0.8555, 0.2199], ["S", "6c", 0, 0, 0.1519], ["S", "6c", 0, 0, 0.3429], ["O", "6c", 0, 0, 0.1963], ["O", "6c", 0, 0, 0.2986], ["O", "18h", 0.116, 0.884, 0.1368], ["O", "18h", 0.1159, 0.8841, 0.6419], ["O", "18h", 0.1213, 0.8787, 0.9353], ["O", "18h", 0.1298, 0.8702, 0.4267]], "relaxed_in": "r²SCAN+rVV10", "starting_structure": "a calculated one from the Materials Project"}, "values": {"static_permittivity": 6.55, "electronic_permittivity": 2.56, "ionic_permittivity": 4.0, "refractive_index": 1.6, "principal_refractive_indices": [1.592, 1.592, 1.611], "birefringence": 0.019, "reflectance_below_the_gap": 0.053, "electronic_polarisability_Å3_per_formula_unit": 37.5, "static_permittivity_tensor": [[6.98, 0, 0], [0, 6.98, 0], [0, 0, 5.7]], "electronic_permittivity_tensor": [[2.54, 0, 0], [0, 2.54, 0], [0, 0, 2.6]], "born_charges_e": [{"site": "Ca", "mean": 2.6, "tensor": [[2.62, 0, 0], [0, 2.62, 0], [0, 0, 2.57]]}, {"site": "Al", "mean": 3.03, "tensor": [[3.09, -0.09, -0.59], [-0.09, 3.0, 0.34], [-0.03, 0.02, 2.99]]}, {"site": "H1", "mean": 0.59, "tensor": [[0.73, -0.17, 0.21], [-0.17, 0.53, -0.12], [0.3, -0.17, 0.52]]}, {"site": "H2", "mean": 0.57, "tensor": [[0.61, -0.09, 0.2], [-0.09, 0.5, -0.11], [0.29, -0.17, 0.6]]}, {"site": "S1", "mean": 3.55, "tensor": [[3.23, 0, 0], [0, 3.23, 0], [0, 0, 4.2]]}, {"site": "S2", "mean": 3.54, "tensor": [[3.5, 0, 0], [0, 3.5, 0], [0, 0, 3.63]]}, {"site": "O1", "mean": -1.5, "tensor": [[-1.05, 0, 0], [0, -1.05, 0], [0, 0, -2.41]]}, {"site": "O2", "mean": -1.49, "tensor": [[-1.16, 0, 0], [0, -1.16, 0], [0, 0, -2.15]]}, {"site": "O3", "mean": -1.48, "tensor": [[-1.64, 0.43, 0.6], [0.43, -1.15, -0.35], [0.52, -0.3, -1.64]]}, {"site": "O4", "mean": -1.53, "tensor": [[-1.89, 0.55, 0.53], [0.55, -1.25, -0.3], [0.39, -0.23, -1.45]]}, {"site": "O5", "mean": -1.52, "tensor": [[-1.54, -0.14, -0.12], [-0.14, -1.69, 0.07], [-0.12, 0.07, -1.34]]}, {"site": "O6", "mean": -1.47, "tensor": [[-1.47, -0.23, -0.23], [-0.23, -1.73, 0.13], [-0.2, 0.11, -1.21]]}], "infrared_active_frequencies_cm-1": [101, 162, 194, 200, 219, 251, 260, 265, 297, 327, 341, 346, 356, 402, 419, 461, 496, 501, 505, 516, 547, 591, 602, 604, 640, 644, 654, 662, 674, 815, 888, 1014, 1028, 1089, 1102, 1158, 1192, 1197, 1269, 3532, 3594, 3606, 3654], "permittivity_that_each_adds": [1.1, 0.01, 0.22, 0.02, 0.11, 0.0, 0.14, 0.04, 0.23, 0.01, 0.01, 0.38, 0.01, 0.02, 0.22, 0.12, 0.0, 0.01, 0.0, 0.17, 0.0, 0.17, 0.19, 0.1, 0.01, 0.08, 0.07, 0.01, 0.08, 0.01, 0.07, 0.0, 0.01, 0.25, 0.0, 0.0, 0.0, 0.08, 0.0, 0.01, 0.01, 0.01, 0.01], "other_optical_frequencies_cm-1": [95, 121, 126, 158, 161, 175, 178, 213, 223, 242, 244, 269, 281, 287, 301, 323, 349, 354, 359, 415, 438, 446, 468, 468, 477, 486, 503, 526, 545, 583, 612, 630, 639, 645, 664, 671, 671, 673, 689, 814, 919, 1015, 1031, 1058, 1059, 1078, 1089, 1129, 1130, 1160, 1184, 1194, 1195, 3531, 3590, 3606, 3649], "highest_polar_longitudinal_frequency_cm-1": 3668}, "ground_state": {"method": "r²SCAN+rVV10", "program": "dft", "energy_above_hull_meV_per_atom": 0, "magnetic_order": "none"}, "notes_on_the_results": {"notes": ["Of the 4.00 that the ions add to the mean permittivity, 1.10 comes from the vibration at 101 cm⁻¹ (kinetic energy 88% Ca) and 0.38 from that at 346 cm⁻¹ (60% Al and 37% O). The polar vibrations' mean frequency, weighted by what each adds and taken over inverse squares, is 175 cm⁻¹.", "The lowest optical vibration's kinetic energy is 56% O, 26% Al and 15% S, and the highest one's 94% H.", "The structure's symmetry forbids piezoelectricity."], "on_the_method": {"known_error": "In our tests against measurements, in r²SCAN, electronic permittivities of main-group and closed-shell compounds were typically 4% too high (65 crystals), and static ones under 20 were 4% off (85, mostly measured at room temperature), but no tested crystal was molecular or hydrogen-bonded."}}, "run_times": {"this_property": ["r²SCAN+rVV10 finite-difference Γ-point phonons with their ground state (51 atoms, 25 k-points): 5.3 min on 16 vCPUs (Intel Xeon).", "r²SCAN DFPT permittivity and Born charges with their ground state (51 atoms, 25 k-points, further k-points of its own for the field's response): 18 s on 16 vCPUs (AMD EPYC).", "Together these used 90 vCPU-minutes."]}}